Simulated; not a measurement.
{"step": "AlH2(CH3)* → AlH(CH3)* + H*", "face": "NiAl(100)", "about": "Part of a network of reactions for the thermal atomic layer deposition of NiAl on itself. The slab was cut from the crystal at rev-vdW-DF2's lattice (a = 2.881 Å), and is 8.6 Å thick, with its lowest 57% of atoms held and Al outermost. In rev-vdW-DF2 its surface energy is 26% above that of the lowest face that was tried, (110), at chemical potentials midway between those of the film's equilibria with its two neighbouring solids. In rev-vdW-DF2's tests of this slab with Cl, CO and an adatom, a finer k-mesh than the energies' moved an energy of adsorption by up to 0.02 eV (1.4%), a wider cell (where the site was the same) by 0.007 eV (0.4%), and more held layers by 0.03 eV (1.9%), where the percentages are of those energies' mean size.", "method": "Plane-wave PAW DFT in our DFT code. rev-vdW-DF2 made the structures and vibrations, from starts that learned potentials proposed, and r²SCAN+rVV10, optB88-vdW and RPBE are single points on those structures. optB88-vdW is close kin to rev-vdW-DF2, so their agreement shows little, and RPBE has no dispersion, so it binds large fragments too weakly. A star marks what is adsorbed. Each fragment is alone in its cell on a clean face, where a film that grows is crowded and rough. Energies are electronic, with no zero-point energy unless they say so. The slab is Al48Ni36, with its lowest 48 atoms held, in a cell of 1.00 nm² by 25 Å, with a dipole correction. Its k-mesh is 2×2 shifted for structures and 3×3 shifted for energies, which are extrapolated from a Gaussian smearing of 0.2 eV. Each energy had a search for lower electronic states. rev-vdW-DF2's also tested for a magnet, and the other methods have spin only where it found one. Wavenumbers are with the slab held still, so by the reduced mass the stretch of a bond to one of its atoms is too low, by up to about half where that atom is much the lighter. Reactants and products are each at their lowest found, and apart, from runs that aren't among those timed here. Free molecules and solids were relaxed in rev-vdW-DF2 too, in cells and meshes of their own, and each method has one cutoff for them and the slab. Atoms count as bonded within 1.22 times the sum of their covalent radii plus 0.1 Å, and hollows of different stacking aren't told apart.", "search": "The learned potential PET-MAD began 18 scans and 40 guesses with the bonds half made, and refined the lowest, which it also tried at 24 other places. Another learned potential climbed from 32 copies of the lowest tops. DFT tried 1 of the lowest paths, and a lower one may exist. Moves between sites and conformers are taken to be faster than the step. One calculator jumped between all these structures, which is the likely cause of any warning on its trajectory's energy.", "known_errors": ["Against 15 barriers of small molecules on Ru, Rh, Ir and NiAl, derived from measurements (three are those of functionals that match molecular beams, one of them RPBE), the mean absolute error was 0.41 eV (46% of the mean size) in rev-vdW-DF2, 0.50 (55%) in r²SCAN+rVV10, 0.35 (39%) in optB88-vdW and 0.16 (18%) in RPBE. On average rev-vdW-DF2 put the 7 from the gas 0.56 eV (77%) too low, the 5 splittings on the surface 0.29 eV (31%) too low and the 3 recombinations 0.28 eV (22%) too high. In rev-vdW-DF2, 29 differences between them of over 0.2 eV (0.87 on average) were 58% off, and 86% had the right sign. So rev-vdW-DF2 missed our pass mark (0.2 eV and 25%, with differences under 50% off and 85% right in sign). RPBE met it. Trends between faces are barely tested. No measured case had a halogen, a precursor or a large ligand, or was on Mo or a silicide.", "In all 26 whole reactions that were checked against tabulated enthalpies (of metal halides, carbonyls and RuO₄), all four methods put the way from the gaseous precursor to the film too far uphill, by a mean 1.6 to 1.9 eV a molecule (47% to 57% of the mean size). Their spread doesn't show this error, and how it's shared among the steps is unknown.", "A random 162 steps were searched again on PET-MAD alone, about three times as hard and from another seed. In rev-vdW-DF2 its top was over 0.1 eV lower (about 14% of a typical barrier) in 24, and that much higher in 11. Only 10 of the lower ones were converged saddles that lead to the products, and those were at most 0.5 eV lower.", "As a test of the program alone, VASP made r²SCAN+rVV10 single points on the same structures for 1099 steps of smaller fragments without spin. Its barriers differed from our DFT code's by a mean 0.004 eV (0.6% of their mean size), and by at most 0.03."], "outcome": "The top is a saddle that was converged on DFT's forces, with a negative curvature along its mode. DFT relaxations from its two sides gave the structures before and after it. Those could stop at 0.05 eV/Å, so either may be a shelf and no true minimum.", "top_above_the_reactants_eV": {"rev-vdW-DF2": 0.38, "r²SCAN+rVV10": 0.47, "optB88-vdW": 0.38, "RPBE": 0.36, "range": "0.11 eV, 28% of their mean size (0.09 eV without RPBE)"}, "top_above_the_free_molecule_eV": {"rev-vdW-DF2": -2.38, "r²SCAN+rVV10": -2.59, "optB88-vdW": -2.36, "RPBE": -1.93, "range": "0.66 eV, 29% of their mean size (0.23 eV without RPBE)", "signs": "agree"}, "reaction_energy_eV": {"rev-vdW-DF2": -0.14, "r²SCAN+rVV10": -0.11, "optB88-vdW": -0.16, "RPBE": -0.2, "range": "0.09 eV, 59% of their mean size (0.05 eV without RPBE)", "signs": "agree"}, "rates": {"about": "By transition-state theory, at kT/h over the highest in free energy of the top and the two sides, with no tunnelling, diffusion or count of equivalent paths. Where two fragments meet, a constant is per site, and is to be multiplied by both coverages. The adsorbate's atoms vibrate harmonically on a rigid slab, with imaginary modes and those under 50 cm⁻¹ raised to that, which understates the entropy of what is loosely bound.", "°C": [200, 300, 400], "forward": {"rev-vdW-DF2_zero_point_change_to_the_top_eV": -0.07, "rev-vdW-DF2_prefactor_over_the_top_at_300_°C_per_s": "9.3e+12", "log10_rate_constant_per_s": {"rev-vdW-DF2": [9.5, 10.2, 10.7], "r²SCAN+rVV10": [8.6, 9.4, 10.0], "optB88-vdW": [9.6, 10.2, 10.7], "RPBE": [9.7, 10.3, 10.8], "range": [1.1, 0.9, 0.8], "range_without_RPBE": [1.0, 0.8, 0.7]}}, "backward": {"rev-vdW-DF2_zero_point_change_to_the_top_eV": -0.04, "rev-vdW-DF2_prefactor_over_the_top_at_300_°C_per_s": "7.3e+12", "log10_rate_constant_per_s": {"rev-vdW-DF2": [7.7, 8.6, 9.3], "r²SCAN+rVV10": [7.0, 8.1, 8.8], "optB88-vdW": [7.5, 8.4, 9.1], "RPBE": [7.2, 8.2, 8.9], "range": [0.7, 0.5, 0.5], "range_without_RPBE": [0.7, 0.5, 0.5]}}, "from_the_gas": {"about": "Of an ideal gas that is trapped at every collision, and then either leaves or takes this step, on 15 sites a nm².", "collisions_per_site_and_s_at_10_Pa": [12000.0, 11000.0, 10000.0], "log10_chance_per_collision": {"rev-vdW-DF2": [0.0, 0.0, 0.0], "r²SCAN+rVV10": [0.0, 0.0, 0.0], "optB88-vdW": [0.0, 0.0, 0.0], "RPBE": [0.0, 0.0, 0.0], "range": [0.0, 0.0, 0.0], "range_without_RPBE": [0.0, 0.0, 0.0]}}}, "in_rev-vdW-DF2": {"apart": {"AlH2(CH3)*": "Al to 4 Al; H to 1 Al (×2)", "AlH(CH3)*": "Al to 4 Al; H to 1 Al", "H*": "H to 1 Al"}, "along_the_path": {"before": {"eV_against_the_top_on_the_structures_mesh": -0.4, "parting_Al1–H6_Å": 1.81, "bonded": "Al to 4 Al; H to 1 Al (×2)"}, "top": {"eV_against_the_top_on_the_structures_mesh": 0.0, "parting_Al1–H6_Å": 3.11, "bonded": "Al to 4 Al; H to 1 Al (×2)"}, "after": {"eV_against_the_top_on_the_structures_mesh": -0.44, "parting_Al1–H6_Å": 4.6, "bonded": "Al to 4 Al; H to 1 Al (×2)"}}, "at_the_top": {"bonds_to_the_slab_Å": {"Al1–Al(s)": [2.62, 2.71, 2.91, 3.05], "H6–Al(s)": [1.67], "H7–Al(s)": [1.7]}, "own_bonds_Å": {"Al1–C2": 1.97, "C2–H3": 1.1, "C2–H4": 1.1, "C2–H5": 1.1, "Al1–H7": 1.82}, "bader_charge_e": -1.15, "bader_charges_e": {"Al1": 1.11, "C2": -0.71, "H3": 0.0, "H4": 0.0, "H5": 0.01, "H6": -0.73, "H7": -0.83}, "work_function_eV": {"clean": 4.22, "with_it": 4.33}, "largest_move_of_a_slab_atom_Å": 0.15, "wavenumbers_cm-1": "400i 65 70 87 126 153 202 478 564 618 626 641 977 1160 1395 1397 1480 1496 2933 3013 3018", "structure_Å": "Al1 0.00 0.00 1.99; C2 0.24 0.01 3.94; H3 0.01 -0.98 4.37; H4 -0.43 0.76 4.41; H5 1.28 0.27 4.21; H6 2.78 1.29 1.43; H7 0.11 1.78 1.63; Al(s) -0.12 2.12 -0.01; Al(s) 2.29 0.50 0.04; Al(s) -1.75 -0.30 0.06; Al(s) 0.69 -1.78 0.07"}}, "notes": ["No barrier was sought between the gas and its adsorbed state."], "run_times": ["a search for a fragment's poses with the learned potential PET-MAD (91 atoms): 275 s on 16 vCPUs (AMD EPYC).", "a search for a step's saddles with the learned potential PET-MAD (91 atoms): 1,139 s on 16 vCPUs (Intel Xeon).", "rev-vdW-DF2 search for a saddle and its ends in our DFT code, with the learned potential PET-MAD choosing the steps (91 atoms): 521 s on 16 vCPUs (AMD EPYC).", "rev-vdW-DF2 relaxation of a slab in our DFT code (84 atoms): 53 s on 16 vCPUs (Intel Xeon).", "rev-vdW-DF2 single point on a slab in our DFT code, with a search for lower electronic states, 3 runs (84 to 91 atoms): 25 to 516 s each on 16 vCPUs (AMD EPYC, Intel Xeon).", "r²SCAN+rVV10 single point on a slab in our DFT code, with a search for lower electronic states, 2 runs (84 to 91 atoms): 214 to 228 s each on 16 vCPUs (Intel Xeon).", "optB88-vdW single point on a slab in our DFT code, with a search for lower electronic states, 2 runs (84 to 91 atoms): 37 to 38 s each on 16 vCPUs (AMD EPYC).", "RPBE single point on a slab in our DFT code, with a search for lower electronic states, 2 runs (84 to 91 atoms): 34 to 58 s each on 16 vCPUs (AMD EPYC, Intel Xeon).", "searches for saddles and their ends with a learned potential, and not DFT (91 atoms): 7 s on one shared H100.", "rev-vdW-DF2 force constants of an adsorbate by finite differences in our DFT code, 2 runs (91 atoms): 241 to 300 s each on 16 vCPUs (AMD EPYC, Intel Xeon)."]}